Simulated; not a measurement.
{"formula": "V2FePt6", "space_group": "P-62m", "property": "electric field gradients and quadrupole couplings", "method": {"name": "r²SCAN", "program": "dft", "known_error": "These runs use the DFT code's usual PAW data, as the ground state did."}, "notes": ["The gradients are for atoms at rest. Vzz is the tensor's principal value of largest size. A coupling is the size of eQVzz/h, for the isotope's tabulated quadrupole moment Q (Stone, IAEA, INDC(NDS)-0833, 2021). A site's number counts its element's sites in the structure's order.", "Spin–orbit coupling is left out, which can move the gradients at and beside Pt. In our tests it moved some heavy elements' by next to nothing, and Bi's in Bi₂Se₃ by over half.", "The remaining notes are on the crystal's structure and ground state.", "r²SCAN puts the magnetic metals Cr, Fe and Co too low in energy beside many of their compounds, so one that has been made can seem unstable, most of all where that element is among its competing phases.", "r²SCAN can give a metal moments that are too large, or that the real one lacks, and can choose the wrong order."], "caution": "Some of these results are doubtful; see the notes after them.", "values": {"sites": {"V": {"Vzz_1e21_V_per_m2": 2.51, "asymmetry": 0.13, "isotope": "51V", "quadrupole_coupling_size_MHz": 3.16, "highest_NQR_line_MHz": 0.676}, "Fe": {"Vzz_1e21_V_per_m2": 4.28, "asymmetry": 0.01}, "Pt1": {"Vzz_1e21_V_per_m2": -7.58, "asymmetry": 0.85}, "Pt2": {"Vzz_1e21_V_per_m2": 11.4, "asymmetry": 0.89}}}, "structure": {"cell": {"a": 7.405, "c": 2.76}, "sites": [["V", "2c", "1/3", "2/3", 0], ["Fe", "1b", 0, 0, 0.5], ["Pt", "3f", 0.2984, 0, 0], ["Pt", "3g", 0.6345, 0, 0.5]], "relaxed_in": "r²SCAN", "starting_structure": "a calculated one from the Alexandria database"}, "ground_state": {"method": "r²SCAN", "program": "dft", "energy_above_hull_meV_per_atom": 90, "magnetic_order": "antiferromagnetic"}, "notes_on_the_results": {"notes": ["At Pt1, a coarser mesh of k-points changes the gradient by 5%.", "By Löwdin's projections in the DFT code, Pt1's d orbitals hold 8.99 electrons, and dxy + dx²−y² − (dxz + dyz)/2 − dz² is −0.04, with z along the axis of Vzz; Pt2's d orbitals hold 8.98 electrons, and dxy + dx²−y² − (dxz + dyz)/2 − dz² is +0.07, with z along the axis of Vzz. These counts move charge from anions to cations, so they compare only between sites with like neighbours, and to about 0.03 electron. A positive imbalance makes Vzz more positive, but uneven p orbitals, which aren't counted, often outweigh it.", "The gradient at Pt1 and Pt2 is what is left of large parts that cancel.", "At V and Fe, a coarser mesh of k-points may change the gradient by up to a quarter, or by 0.04 × 10²¹ V/m² where it is small.", "We haven't compared a gradient at Pt1 and Pt2 with measurement, so the known error doesn't cover it.", "The gradients are those of the magnetic state, whose order, uneven filling of the orbitals or slight distortion can give a site a gradient or an asymmetry that the structure's symmetry forbids. Where it makes a site's atoms differ, the largest is given. Vzz runs from ±5.71 to 7.58 at Pt1, from ±9.9 to 11.4 at Pt2, from +2.28 to +2.51 at V and from +3.77 to +4.28 at Fe. An NQR line leaves out the hyperfine field of that order, which would split it.", "Where the asymmetry is near 1, Vzz's sign and axis say little.", "The remaining notes are on the crystal's structure and ground state.", "A non-collinear magnetic order, of which none was calculated, is likely to be lower.", "In its magnetic order, a distortion shifts atoms by up to 0.02 Å, which is averaged out in the structure that is given."]}, "run_times": {"this_property": ["r²SCAN single point with electric field gradients (36 atoms, 192 k-points, spin-polarised): 22 min on 16 vCPUs (Intel Xeon).", "r²SCAN single point with electric field gradients on a coarser k-mesh as a check (36 atoms, 120 k-points, spin-polarised): 7.3 min on 16 vCPUs (Intel Xeon).", "r²SCAN single point (36 atoms, 192 k-points, spin-polarised): 23 min on 16 vCPUs (Intel Xeon).", "Together these used 14 vCPU-hours."]}}